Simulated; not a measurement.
{"formula": "CuNiF6", "space_group": "R-3", "property": "Bader charges", "method": {"name": "r²SCAN+U (U = 2.4 eV on Ni), with Bader's analysis of the density", "program": "our DFT code", "known_error": "In our tests on over 100 crystals, our DFT code's and VASP's mean charges of an element differed by 0.01 e in the median, and by about 0.3 e at most, in perchlorates, where our DFT code's match a calculation with all the electrons."}, "notes": ["A Bader charge is not an oxidation state: in a salt it's usually smaller, and in an alloy it also counts how the atoms share the space.", "Our own script averages the atoms' charges, and gives any maximum of the density on a bond between two like atoms of a non-metal or metalloid to those atoms.", "The remaining notes are on the crystal's structure and ground state.", "r²SCAN+U can choose the wrong magnetic order, or give one to a crystal that really has none."], "caution": "The crystal's structure or ground state is in some doubt; see the notes after the results.", "structure": {"cell": {"a": 4.894, "c": 12.991}, "sites": [["Cu", "3a", 0, 0, 0], ["Ni", "3b", 0, 0, 0.5], ["F", "18f", -0.0011, 0.3725, 0.2499]], "relaxed_in": "r²SCAN+U (U = 2.4 eV on Ni)", "starting_structure": "a calculated one from the Materials Cloud three-dimensional crystals database, as copied in the data set Massive Atomic Diversity"}, "values": {"mean_charges_e": {"Cu": 1.8, "Ni": 1.93, "F": -0.62}, "mean_basin_volumes_Å3": {"Cu": 6.9, "Ni": 7.0, "F": 12.7}}, "ground_state": {"method": "r²SCAN+U", "program": "our DFT code", "energy_above_hull_meV_per_atom": 21, "magnetic_order": "ferrimagnetic", "kind_of_order_is_decided_in_this_method": false}, "notes_on_the_results": {"notes": ["The remaining notes are on the crystal's structure and ground state.", "The crystal has moments on Cu, which has no U, and in our tests on such compounds the gap in r²SCAN+U was typically a third of HSE06's."]}, "run_times": {"this_property": ["Our DFT code, r²SCAN+U single point with Bader charges (8 atoms, 432 k-points, spin-polarised): 22 s on 4 vCPUs (AMD EPYC)."]}}